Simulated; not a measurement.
{"material": "amorphous MgAl₂O₄", "defect": "Te in place of Al", "method": "These results are calculated by density functional theory, in the hybrid HSE06 unless a key names another functional. The film is modelled by 6 periodic cells, with no surface, which were chosen from 8 for a low energy and a wide gap. First the learned potential PET-MAD-S 1.6 quenched them from the melt at about 60 K/ps, with springs to keep hot anions from pairing. r²SCAN then aged each by keeping whichever of over 100 local disturbances lowered it, and r²SCAN+rVV10 relaxed it to zero stress. Plain r²SCAN then relaxed its atoms once more. Each site is a random Al atom of a cell. The film only relaxes about the defect, and isn't melted or annealed with it, so an impurity that was there during growth may be bonded otherwise. Our plane-wave PAW DFT code relaxed each charge at fixed volume and spin, first in r²SCAN (500 eV) from distorted starts and from the neighbouring charges' structures, and then in HSE06 (450 eV) from the best of those, at the k-point (¼, ¼, ¼), with Γ too for the band edges. Spin–orbit coupling and zero-point motion are left out. Charged cells have Kumagai and Oba's correction, and vertical levels that of Gake et al., both in our own code, with the film's dielectric constants from perturbation theory in r²SCAN, at Γ in one to three of its cells.", "known_error": "In our tests, mostly on vacancies, H and main-group guests in oxides and nitrides, a site's thermodynamic level in HSE06 moved by 0.05 eV in VASP at the same structures (root mean square), by 0.2 in a cell four times as large, and by 0.2 with 60% more starts, which moved a mean of six sites by 0.1. Most hardly moved, and a few by 1 eV or more. Those starts moved HSE06's vertical levels by 0.4 eV, and formation energies in both HSE06 and r²SCAN by 0.2, apart from two sites in Si₃N₄. Where we compared them, HSE06's gaps of such cells lay from about 1.5 eV under measured ones (SiO₂ and AlN) to about 1 over (Nb₂O₅), so whether a level near an edge is in a real film's gap isn't settled.", "check_against_measurements": "In HSE06, eleven vertical levels in amorphous oxides were 0.9 eV from measured absorption, photoemission and detrapping energies (root mean square), which misses our bar of 0.6, though an absorption also has the attraction that these leave out. The error in a change was 1.2 eV, against 2.1 for predicting none. HSE06's thermodynamic levels in two silicate glasses failed against redox potentials in melts: under 80% of pairs were in order, and changes were worse than predicting none. A melt compensates each charge and these cells don't, and the errors follow the defect's charge, by about 1 eV for each unit.", "definitions": "A level is the Fermi level at which two relaxed charges are equal in energy, whatever barrier lies between them. A vertical level keeps the atoms of its first charge, and has no attraction between electron and hole. Each method's edges are its own highest filled and lowest empty levels of the same cell with nothing added. They can be tail states, and they and the film's own traps can lie on the miscoordinated atoms that a fast quench leaves. U is the level at which a charge gains an electron less that at which it loses one. It is given only at sites where every carrier is on or beside the defect, and the spin on the Te changes in both steps with no bond between anions made or broken, so its mean needn't be the difference of the mean levels. A carrier counts as spread if under about half of it lies in a sphere of 15 atoms' volume. So small a cell can't hold a shallow, hydrogen-like state. A state with no unpaired electron is spin-restricted. Each method has its own state of each charge, which is the lowest that it found, except that one with a spread carrier has to be 0.7 eV lower to count, and one with a carrier trapped elsewhere 0.5 eV. Charges that weren't tried can be lower, as the film itself can trap further carriers. A bond is any contact within 0.45 Å of the covalent radii's sum that no third atom bridges at over 80°. Formation energies have the Fermi level at the method's own valence edge, and exchange atoms with trigonal Te and fcc Al. They leave out what the glass itself gained, where undoing the defect shows a gain. If the Te held all the change, its formal valence would be the charge plus 3. An atom's spin or share is that in its Voronoi cell.", "charges_tried": ["+3", "+2", "+1", "0"], "site": "4 of 6", "place_angstrom": [2.87, 0.14, 8.32], "bonds_of_the_Al_that_was_there_in_r2scan": "O at 1.74, O at 1.76, O at 1.76, O at 1.78 Å", "the_host_cells_atoms_by_number_of_bonds_in_r2scan": {"Al": {"4": 17, "5": 12, "6": 1}, "Mg": {"4": 2, "5": 10, "6": 3}, "O": {"3": 31, "4": 28, "5": 1}}, "structure_before_relaxing_made_from_the_r2scan_host": {"lattice_angstrom": [[10.444, 0.222, -0.094], [0.224, 10.214, -0.147], [-0.093, -0.145, 10.696]], "positions_angstrom": {"Al1": [1.56, 7.45, 5.1], "Al2": [9.04, 6.85, 1.68], "Al3": [9.81, 1.46, 1.77], "Al4": [3.2, 3.42, 0.84], "Al5": [8.44, 3.86, 2.87], "Al6": [8.09, 1.88, 8.45], "Al7": [9.81, 1.36, 4.62], "Al8": [7.35, 6.23, 4.12], "Al9": [9.14, 6.56, 6.67], "Al10": [1.12, 4.91, 5.64], "Al11": [6.88, 1.6, 2.47], "Al12": [9.56, 4.02, 7.74], "Al13": [4.34, 8.57, 5.95], "Al14": [4.89, 1.39, 5.29], "Al15": [9.99, 6.61, 9.59], "Al16": [1.63, 2.19, 6.66], "Al17": [5.8, 3.65, 0.7], "Al18": [0.41, 9.26, 9.66], "Al19": [5.21, 4.76, 3.37], "Al20": [2.48, 5.48, 3.13], "Al21": [4.63, 5.59, 9.39], "Al22": [5.43, 0.89, 10.17], "Al23": [9.54, 8.55, 4.09], "Al24": [2.09, 7.3, 8.08], "Al25": [6.61, 6.91, 7.16], "Al26": [8.11, 9.04, 8.88], "Al27": [4.19, 0.54, 2.51], "Al28": [6.11, 6.61, 1.08], "Al29": [0.45, 1.93, 9.69], "Mg30": [7.06, 9.34, 1.25], "Mg31": [1.3, 8.36, 2.09], "Mg32": [10.09, 9.68, 6.64], "Mg33": [7.19, 3.07, 5.45], "Mg34": [5.02, 8.3, 9.54], "Mg35": [2.17, 4.36, 9.06], "Mg36": [2.09, 2.47, 3.36], "Mg37": [4.05, 5.4, 6.24], "Mg38": [6.93, 9.64, 4.4], "Mg39": [0.44, 4.18, 1.06], "Mg40": [4.25, 7.99, 2.67], "Mg41": [4.82, 2.73, 8.03], "Mg42": [2.34, 0.21, 0.55], "Mg43": [2.3, 10.03, 4.06], "Mg44": [2.82, 6.97, 0.18], "O45": [9.09, 5.72, 8.35], "O46": [3.42, 5.05, -0.1], "O47": [1.19, 6.08, 9.14], "O48": [3.03, 9.58, 2.22], "O49": [10.14, 7.71, 5.7], "O50": [7.15, 3.19, 1.75], "O51": [6.05, 5.21, 0.01], "O52": [2.13, 6.29, 6.5], "O53": [0.07, 0.75, 0.32], "O54": [0.87, 3.11, 7.97], "O55": [8.77, 2.72, 4.21], "O56": [1.8, 3.33, 5.32], "O57": [7.84, 7.93, 4.11], "O58": [1.18, 5.92, 4.21], "O59": [5.8, 6.38, 2.85], "O60": [5.37, 2.8, 6.18], "O61": [1.35, 0.5, 9.12], "O62": [10.02, 5.01, 6.24], "O63": [6.7, 9.49, 9.87], "O64": [6.29, 1.48, 4.11], "O65": [3.06, 1.74, 1.6], "O66": [0.76, 8.47, 8.05], "O67": [2.63, 6.87, 2.15], "O68": [5.97, 6.66, 8.73], "O69": [1.65, 8.66, 0.1], "O70": [5.64, 9.43, 2.85], "O71": [3.16, 1.57, 7.33], "O72": [8.26, 0.61, 2.05], "O73": [6.42, 1.73, 8.91], "O74": [8.63, 5.62, 2.92], "O75": [0.89, 8.78, 4.16], "O76": [5.43, 9.94, 5.75], "O77": [9.87, 8.18, 2.36], "O78": [3.94, -0.04, 9.73], "O79": [4.83, 7.7, 0.66], "O80": [3.22, 8.86, 7.28], "O81": [6.76, 4.44, 4.1], "O82": [4.64, 3.85, 2.01], "O83": [7.59, 6.01, 5.95], "O84": [9.02, 10.15, 4.85], "O85": [0.5, 1.07, 3.29], "O86": [0.56, 0.92, 6.05], "O87": [10.03, 6.04, 0.49], "O88": [8.81, 0.24, 8.41], "O89": [9.7, 3.21, 1.79], "O90": [2.01, 4.08, 2.23], "O91": [7.96, 8.05, 7.43], "O92": [8.31, 2.92, 7.04], "O93": [5.66, 0.99, 1.31], "O94": [7.58, 7.48, 1.01], "O95": [4.03, 4.53, 8.05], "O96": [3.52, 1.23, 4.17], "O97": [3.22, 8.22, 4.66], "O98": [5.18, 7.06, 6.16], "O99": [3.52, 7.06, 9.07], "O100": [1.53, 3.05, 10.5], "O101": [9.43, 8.31, 9.82], "O102": [4.6, 2.6, 10.32], "O103": [3.79, 5.1, 4.29], "O104": [9.31, 2.89, 9.31], "Te105": [2.87, 0.14, 8.32]}}, "gap_in_hse06_ev": 5.07, "gap_in_r2scan_ev": 3.99, "levels": [{"charges": "+3/+2", "above_valence_edge_in_hse06_ev": 1.72, "below_conduction_edge_in_hse06_ev": 3.35, "above_valence_edge_in_r2scan_ev": 0.75}, {"charges": "+2/+1", "above_valence_edge_in_hse06_ev": 0.64, "below_conduction_edge_in_hse06_ev": 4.43, "above_valence_edge_in_r2scan_ev": -0.12}, {"charges": "+1/0", "above_valence_edge_in_hse06_ev": 3.47, "below_conduction_edge_in_hse06_ev": 1.6, "above_valence_edge_in_r2scan_ev": 2.56}, {"charges": "+3/+1", "above_valence_edge_in_hse06_ev": 1.18, "below_conduction_edge_in_hse06_ev": 3.89, "above_valence_edge_in_r2scan_ev": 0.32}], "vertical_levels": [{"from_charge": "+3", "to_charge": "+2", "above_valence_edge_in_hse06_ev": 3.57, "below_conduction_edge_in_hse06_ev": 1.5}, {"from_charge": "+2", "to_charge": "+3", "above_valence_edge_in_hse06_ev": -0.2, "below_conduction_edge_in_hse06_ev": 5.27, "notes_on_hse06": ["Here it lies within the valence band."]}, {"from_charge": "+2", "to_charge": "+1", "above_valence_edge_in_hse06_ev": 3.23, "below_conduction_edge_in_hse06_ev": 1.84}, {"from_charge": "+1", "to_charge": "0", "above_valence_edge_in_hse06_ev": 5.32, "below_conduction_edge_in_hse06_ev": -0.25, "notes_on_hse06": ["Here it lies within the conduction band."]}, {"from_charge": "0", "to_charge": "+1", "above_valence_edge_in_hse06_ev": 1.34, "below_conduction_edge_in_hse06_ev": 3.72}], "u_by_charge_in_hse06_ev": {"+2": -1.08, "+1": 2.82}, "states_in_hse06": [{"charge": "+3", "unpaired_electrons": 0, "lowest_of_the_charges_tried_at_fermi_levels": "below 1.18 eV", "formation_energy_in_r2scan_ev": 4.86, "correction_included_in_hse06_ev": 2.24, "bonds_of_the_added_Te": "O at 1.83, O at 1.85, O at 1.86, O at 1.87, O at 1.87 Å", "other_minima": [{"uncorrected_energy_over_this_in_hse06_ev": 0.36, "unpaired_electrons": 0}], "unpaired_electrons_tried_in_either_method": [0], "starts": {"HSE06": 2, "r²SCAN": 17}, "largest_force_ev_per_angstrom": 0.01, "relaxed_positions_of_atoms_that_moved_over_0.15_angstrom": {"Al1": [1.43, 7.53, 5.25], "Al2": [9.04, 7.03, 1.7], "Al3": [9.81, 1.6, 1.99], "Al5": [8.31, 3.93, 2.83], "Al6": [8.06, 1.79, 8.31], "Al7": [9.62, 1.56, 4.78], "Al8": [7.42, 6.36, 3.91], "Al11": [6.86, 1.55, 2.31], "Al13": [4.55, 8.89, 5.78], "Al14": [4.9, 1.66, 5.13], "Al17": [5.81, 3.62, 0.54], "Al18": [-0.03, 8.96, 10.9], "Al19": [5.25, 4.83, 3.21], "Al21": [4.51, 5.44, 9.19], "Al22": [5.52, 0.81, 10.02], "Al23": [9.41, 9.27, 3.39], "Al24": [2.06, 6.99, 8.03], "Al25": [6.59, 6.94, 6.76], "Al26": [8.12, 9.01, 8.69], "Al27": [4.2, 0.66, 2.81], "Al28": [6.17, 6.52, 0.87], "Al29": [0.32, 1.91, 9.88], "Mg30": [6.58, 9.12, 1.0], "Mg31": [1.56, 8.28, 2.29], "Mg32": [9.99, 9.66, 6.5], "Mg33": [7.28, 3.66, 5.57], "Mg34": [5.12, 8.1, 9.19], "Mg35": [2.03, 4.23, 9.15], "Mg37": [3.82, 4.55, 6.12], "Mg38": [6.87, 9.34, 4.45], "Mg39": [0.43, 4.32, 1.24], "Mg40": [4.42, 8.01, 2.51], "Mg42": [2.41, 0.2, 0.75], "Mg43": [2.08, 10.13, 4.24], "O45": [8.99, 5.61, 8.41], "O47": [1.05, 6.02, 9.05], "O48": [3.07, 9.61, 2.44], "O49": [10.43, 7.71, 6.28], "O50": [7.17, 3.15, 1.59], "O51": [6.0, 5.19, -0.27], "O52": [2.26, 6.15, 6.49], "O53": [-0.08, 0.69, 0.56], "O54": [0.79, 3.02, 8.11], "O55": [8.6, 2.85, 4.25], "O56": [1.97, 3.45, 5.55], "O57": [8.15, 8.01, 3.57], "O59": [5.88, 6.43, 2.65], "O60": [5.28, 3.07, 6.09], "O61": [1.46, 0.61, 9.47], "O63": [6.65, 9.34, 9.58], "O64": [5.63, 1.76, 3.52], "O65": [3.15, 1.77, 1.73], "O66": [1.71, 8.77, 7.77], "O67": [2.85, 6.85, 2.21], "O68": [5.68, 6.39, 8.1], "O69": [1.73, 8.62, 0.3], "O71": [3.01, 1.34, 7.37], "O72": [8.39, 0.61, 2.47], "O73": [6.39, 1.61, 8.69], "O75": [0.67, 8.69, 4.06], "O76": [5.57, 10.31, 5.56], "O77": [9.98, 8.63, 1.73], "O78": [3.84, -0.14, 9.93], "O79": [4.99, 7.77, 0.5], "O80": [4.36, 9.05, 7.53], "O81": [6.8, 4.55, 3.9], "O82": [4.67, 3.98, 1.83], "O83": [7.71, 5.98, 5.73], "O85": [0.43, 1.19, 3.5], "O87": [10.13, 6.2, 0.57], "O88": [8.74, 0.18, 8.16], "O91": [7.97, 7.89, 7.35], "O93": [5.96, 0.82, 1.02], "O94": [7.62, 7.45, 0.79], "O95": [3.77, 4.27, 8.06], "O96": [3.3, 1.3, 4.39], "O97": [2.94, 8.57, 5.19], "O98": [5.79, 7.72, 5.4], "O100": [1.39, 3.05, 10.68], "O101": [9.48, 8.28, 9.63], "O102": [4.65, 2.49, 10.21], "O104": [9.19, 2.74, 9.34], "Te105": [2.74, -0.18, 8.42]}}, {"charge": "+2", "unpaired_electrons": 1, "carriers": "on or beside the defect", "formation_energy_in_r2scan_ev": 5.61, "correction_included_in_hse06_ev": 1.08, "bonds_of_the_added_Te": "O at 1.90, O at 1.94, O at 1.94, O at 1.96, O at 2.05 Å", "atoms_with_most_spin": [{"atom": "Te105", "spin": 0.28}, {"atom": "O71", "spin": 0.26, "from_the_added_atom_angstrom": 2.1, "bonds": "Al at 1.81, Te at 2.05, Mg at 2.07 Å"}, {"atom": "O66", "spin": 0.16, "from_the_added_atom_angstrom": 1.9, "bonds": "Al at 1.78, Te at 1.94, Mg at 2.45 Å"}, {"atom": "O80", "spin": 0.12, "from_the_added_atom_angstrom": 2.0, "bonds": "Al at 1.74, Te at 1.96, Mg at 1.99 Å"}], "other_minima": [{"uncorrected_energy_over_this_in_hse06_ev": 0.33, "unpaired_electrons": 1}], "unpaired_electrons_tried_in_either_method": [1], "starts": {"HSE06": 2, "r²SCAN": 24}, "largest_force_ev_per_angstrom": 0.01, "relaxed_positions_of_atoms_that_moved_over_0.15_angstrom": {"Al1": [1.43, 7.54, 5.26], "Al2": [9.04, 7.04, 1.7], "Al3": [9.78, 1.6, 2.01], "Al6": [8.07, 1.8, 8.32], "Al7": [9.65, 1.58, 4.82], "Al8": [7.41, 6.37, 3.93], "Al11": [6.84, 1.54, 2.31], "Al13": [4.56, 8.86, 5.77], "Al14": [4.88, 1.67, 5.15], "Al17": [5.81, 3.62, 0.55], "Al18": [-0.03, 8.96, 10.91], "Al19": [5.26, 4.83, 3.21], "Al21": [4.54, 5.46, 9.2], "Al22": [5.47, 0.81, 9.99], "Al23": [9.42, 9.27, 3.42], "Al24": [2.08, 6.97, 8.07], "Al25": [6.57, 6.96, 6.77], "Al26": [8.12, 9.0, 8.69], "Al27": [4.2, 0.67, 2.8], "Al28": [6.18, 6.54, 0.87], "Al29": [0.32, 1.85, 9.94], "Mg30": [6.58, 9.14, 0.98], "Mg31": [1.57, 8.29, 2.3], "Mg33": [7.29, 3.68, 5.58], "Mg34": [5.06, 8.15, 9.19], "Mg35": [2.06, 4.21, 9.14], "Mg37": [3.83, 4.56, 6.11], "Mg38": [6.87, 9.35, 4.44], "Mg39": [0.44, 4.31, 1.23], "Mg40": [4.42, 8.02, 2.5], "Mg42": [2.49, 0.16, 0.65], "Mg43": [2.09, 10.13, 4.25], "O48": [3.08, 9.6, 2.43], "O49": [10.37, 7.69, 6.2], "O50": [7.18, 3.14, 1.6], "O51": [6.02, 5.19, -0.24], "O52": [2.23, 6.15, 6.49], "O53": [-0.14, 0.68, 0.57], "O55": [8.62, 2.86, 4.26], "O56": [1.97, 3.5, 5.47], "O57": [8.15, 8.03, 3.6], "O59": [5.89, 6.44, 2.65], "O60": [5.31, 3.1, 6.06], "O61": [1.46, 0.6, 9.49], "O63": [6.65, 9.35, 9.58], "O64": [5.62, 1.75, 3.53], "O66": [1.6, 8.66, 7.86], "O67": [2.85, 6.85, 2.2], "O68": [5.7, 6.4, 8.13], "O69": [1.72, 8.61, 0.32], "O72": [8.36, 0.61, 2.49], "O73": [6.38, 1.65, 8.72], "O75": [0.69, 8.71, 4.06], "O76": [5.55, 10.3, 5.56], "O77": [9.98, 8.63, 1.74], "O78": [3.83, -0.13, 9.8], "O79": [5.01, 7.8, 0.51], "O80": [4.36, 8.91, 7.5], "O81": [6.8, 4.55, 3.9], "O82": [4.68, 3.97, 1.85], "O83": [7.68, 5.97, 5.75], "O85": [0.43, 1.19, 3.5], "O87": [10.12, 6.19, 0.57], "O88": [8.72, 0.18, 8.16], "O91": [7.96, 7.89, 7.35], "O93": [5.93, 0.83, 1.01], "O94": [7.63, 7.47, 0.81], "O95": [3.8, 4.33, 8.05], "O96": [3.3, 1.31, 4.38], "O97": [2.94, 8.56, 5.17], "O98": [5.81, 7.7, 5.36], "O100": [1.39, 3.04, 10.67], "O101": [9.47, 8.27, 9.64], "O104": [9.23, 2.74, 9.31], "Te105": [2.68, -0.13, 8.23]}}, {"charge": "+1", "unpaired_electrons": 0, "carriers": "on or beside the defect", "lowest_of_the_charges_tried_at_fermi_levels": "above 1.18 eV and below 3.47 eV", "formation_energy_in_r2scan_ev": 5.49, "correction_included_in_hse06_ev": 0.43, "bonds_of_the_added_Te": "O at 1.86, O at 1.89, O at 1.95, O at 2.06, Mg at 2.98 Å", "other_minima": [{"uncorrected_energy_over_this_in_hse06_ev": 0.28, "unpaired_electrons": 0}], "unpaired_electrons_tried_in_either_method": [0, 2], "starts": {"HSE06": 2, "r²SCAN": 38}, "largest_force_ev_per_angstrom": 0.035, "relaxed_positions_of_atoms_that_moved_over_0.15_angstrom": {"Al1": [1.47, 7.49, 5.21], "Al3": [9.89, 1.42, 1.6], "Al5": [8.62, 3.83, 2.68], "Al7": [9.65, 1.25, 4.41], "Al11": [7.05, 1.71, 2.57], "Al13": [4.45, 8.6, 6.06], "Al15": [9.84, 6.51, 9.65], "Al16": [1.33, 2.12, 6.4], "Al22": [5.56, 0.94, 10.33], "Al24": [1.89, 7.09, 8.17], "Al29": [0.59, 1.96, 9.56], "Mg39": [0.54, 4.21, 0.93], "Mg40": [4.34, 7.99, 2.48], "Mg41": [5.3, 3.0, 8.22], "Mg43": [2.43, 10.01, 4.2], "O47": [1.04, 5.95, 9.21], "O52": [2.04, 6.19, 6.57], "O53": [0.16, 0.71, 0.12], "O54": [0.97, 3.05, 7.87], "O55": [8.61, 2.63, 3.98], "O56": [1.6, 3.29, 5.13], "O60": [5.34, 2.56, 6.36], "O61": [1.69, 0.61, 9.05], "O66": [0.92, 8.55, 8.04], "O70": [5.7, 9.41, 2.7], "O71": [2.67, 0.97, 6.48], "O73": [6.61, 1.81, 9.14], "O76": [5.48, 9.89, 5.59], "O78": [4.01, 0.0, 10.1], "O79": [4.8, 7.59, 0.53], "O80": [4.04, 9.15, 7.7], "O81": [6.52, 4.5, 4.31], "O84": [8.88, 10.07, 4.68], "O86": [0.05, 1.03, 6.04], "O87": [9.91, 5.97, 0.54], "O89": [9.83, 3.17, 1.62], "O93": [5.77, 1.16, 1.41], "O96": [3.59, 1.29, 4.05], "O97": [3.05, 8.32, 5.12], "O104": [9.44, 2.89, 9.22], "Te105": [3.4, 0.71, 8.26]}}, {"charge": "0", "unpaired_electrons": 1, "carriers": "on or beside the defect", "lowest_of_the_charges_tried_at_fermi_levels": "above 3.47 eV", "formation_energy_in_r2scan_ev": 8.05, "bonds_of_the_added_Te": "O at 1.89, O at 2.03, O at 2.09, O at 2.25, Mg at 2.91 Å", "atoms_with_most_spin": [{"atom": "Te105", "spin": 0.5}, {"atom": "O61", "spin": 0.17, "from_the_added_atom_angstrom": 2.3, "bonds": "Al at 1.76, Al at 1.92, Te at 2.25, Mg at 2.28 Å"}], "other_minima": [{"uncorrected_energy_over_this_in_hse06_ev": 0.08, "unpaired_electrons": 1}], "unpaired_electrons_tried_in_either_method": [1], "starts": {"HSE06": 2, "r²SCAN": 31}, "largest_force_ev_per_angstrom": 0.022, "relaxed_positions_of_atoms_that_moved_over_0.15_angstrom": {"Al1": [1.43, 7.46, 5.2], "Al5": [8.6, 3.87, 2.74], "Al6": [8.26, 1.91, 8.44], "Al7": [9.68, 1.32, 4.53], "Al11": [6.97, 1.73, 2.61], "Al12": [9.62, 4.06, 7.57], "Al13": [4.36, 8.68, 6.12], "Al16": [1.48, 2.19, 6.31], "Al22": [5.6, 0.96, 10.3], "Al24": [1.9, 7.06, 8.16], "Al29": [0.5, 1.77, 9.87], "Mg34": [4.88, 8.37, 9.45], "Mg35": [2.25, 4.3, 8.95], "Mg36": [2.05, 2.43, 3.18], "Mg39": [0.52, 4.23, 0.91], "Mg40": [4.32, 7.99, 2.46], "Mg41": [5.38, 3.02, 8.23], "O47": [1.1, 5.95, 9.28], "O52": [2.02, 6.16, 6.58], "O54": [1.08, 3.47, 7.48], "O55": [8.64, 2.67, 4.04], "O56": [1.58, 3.28, 4.95], "O60": [5.37, 2.63, 6.35], "O62": [9.85, 5.06, 6.05], "O66": [0.88, 8.45, 7.97], "O70": [5.67, 9.43, 2.68], "O71": [2.92, 1.17, 6.4], "O73": [6.74, 1.94, 9.27], "O76": [5.44, 9.91, 5.6], "O78": [4.03, 0.01, 10.16], "O79": [4.77, 7.57, 0.51], "O80": [3.91, 9.23, 7.74], "O81": [6.57, 4.51, 4.25], "O86": [0.2, 1.03, 6.1], "O87": [9.88, 5.97, 0.49], "O89": [9.83, 3.19, 1.68], "O93": [5.75, 1.2, 1.4], "O95": [4.19, 4.57, 8.04], "O96": [3.57, 1.3, 3.99], "O97": [2.98, 8.37, 5.16], "O104": [9.62, 2.88, 9.08], "Te105": [3.45, 0.84, 8.33]}}]}